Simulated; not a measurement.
{"formula": "Tb3Cu4Sn4", "space_group": "Immm", "property": "Bader charges", "method": {"name": "r²SCAN, with Bader's analysis of the density", "program": "our DFT code", "known_error": "In our tests on ten compounds of lanthanides with 4f in the core, our DFT code's charge on the lanthanide was 0.03 to 0.08 e higher than VASP's, and no other element's differed by more."}, "notes": ["Sites are numbered by element in the order of the structure's list, and are given only where an element's atoms differ by 0.05 e or more.", "A Bader charge is not an oxidation state: in a salt it's usually smaller, and in an alloy it also counts how the atoms share the space.", "Our own script averages the atoms' charges, and gives any maximum of the density on a bond between two like atoms of a non-metal or metalloid to those atoms.", "Electrons between the atoms, as in an electride, count as an atom's unless the density has a maximum there.", "The values leave out spin–orbit coupling.", "The remaining notes are on the crystal's structure and ground state.", "Tb is calculated as trivalent, with its 4f electrons held in the core, so their moment and levels are left out. Its PAW file is pslibrary's, regenerated with an added f projector that was set by agreement with VASP.", "The ground state's values with spin–orbit coupling are our DFT code's without it, plus the changes that VASP finds in r²SCAN, since our DFT code can't add it with our PAW files that hold 4f electrons in the core."], "values": {"mean_charges_e": {"Tb": 1.51, "Cu": -0.36, "Sn": -0.78}, "charges_of_unlike_sites_e": {"Tb1": 1.47, "Tb2": 1.53, "Sn1": -1.01, "Sn2": -0.54}, "mean_basin_volumes_Å3": {"Tb": 18.1, "Cu": 16.3, "Sn": 26.7}}, "structure": {"cell": {"a": 4.457, "b": 6.923, "c": 14.673}, "sites": [["Tb", "2a", 0, 0, 0], ["Tb", "4j", 0.5, 0, 0.368], ["Cu", "8l", 0, 0.3139, 0.3299], ["Sn", "4h", 0, 0.2022, 0.5], ["Sn", "4i", 0, 0, 0.2164]], "relaxed_in": "r²SCAN", "starting_structure": "a calculated one from the Materials Project"}, "ground_state": {"method": "r²SCAN", "program": "our DFT code", "energy_above_hull_meV_per_atom": 0, "magnetic_order_without_4f_moments": "none"}, "run_times": {"this_property": ["Our DFT code, r²SCAN single point with Bader charges (11 atoms, 432 k-points): 27 s on 16 vCPUs (Intel Xeon)."]}}